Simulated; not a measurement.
{"formula": "La4Sb2N2S", "space_group": "C2/m", "property": "relaxed structure and formation energy", "method": {"name": "r²SCAN+rVV10", "program": "dft"}, "notes": ["A learned potential took the relaxation's first steps, and DFT finished it. No distortion of lower symmetry was looked for, except any that an order of spins or orbitals brings, so the crystal may be unstable against one.", "The values with spin–orbit coupling rest on a further run, with no atom moved. All the others leave it out.", "The hull is built from a list of measured and predicted phases of these elements, in the same method. Most of those were relaxed by a learned potential and then loosely by DFT, which in a few left the potential's cell as it was.", "A label such as La1 counts that element's sites, in the structure's order.", "Our list of phases has no other structure of this formula, so none was compared."], "caution": "Some of these results are doubtful; see the notes after them.", "structure": {"cell": {"a": 14.98, "b": 4.398, "c": 8.056, "beta": 112.95}, "sites": [["La", "4i", 0.2175, 0, 0.1474], ["La", "4i", 0.4792, 0, 0.2213], ["Sb", "4i", 0.1047, 0, 0.5513], ["N", "4i", 0.3268, 0, 0.005], ["S", "2a", 0, 0, 0]], "relaxed_in": "r²SCAN+rVV10", "before_relaxation": {"source": "a calculated one from the Alexandria database", "space_group": "C2/m", "cell": {"a": 15.558, "b": 4.304, "c": 8.403, "beta": 115.52}, "sites": [["La", "4i", 0.2201, 0, 0.143], ["La", "4i", 0.478, 0, 0.22], ["Sb", "4i", 0.1025, 0, 0.5521], ["N", "4i", 0.3253, 0, 0.0118], ["S", "2a", 0, 0, 0]]}}, "values": {"formation_energy_eV_per_atom": -1.68, "energy_above_hull_meV_per_atom": 26, "cohesive_energy_eV_per_atom": 5.59, "band_gap_eV": 0.0, "states_at_fermi_level_per_eV_per_atom": 0.11, "unenhanced_sommerfeld_coefficient_mJ_per_K2_per_mol_of_atoms": 0.25, "density_g_per_cm3": 5.84, "volume_Å3_per_atom": 27.15, "magnetic_order": "none", "formation_energy_with_spin_orbit_eV_per_atom": -1.682, "band_gap_with_spin_orbit_eV": 0.0, "states_at_fermi_level_with_spin_orbit_per_eV_per_atom": 0.11, "dimensions_of_bonding": 3, "is_polar": false, "nearest_neighbours_Å": {"La–N": 2.27, "La–S": 2.92, "Sb–Sb": 2.92}, "neighbours": {"La1": "3 N (1 at 2.34 and 2 at 2.48 Å), 1 S at 3.00 Å, 2 Sb at 3.57 Å and 5 La (2 at 3.64, 1 at 3.73 and 2 at 3.94 Å) [1 more Sb at 4.21 Å]", "La2": "1 N at 2.27 Å, 2 S at 2.92 Å, 4 Sb at 3.40 Å and 4 La (1 at 3.73, 1 at 3.85 and 2 at 3.94 Å)", "Sb": "1 Sb at 2.92 Å and 6 La (4 at 3.40 and 2 at 3.57 Å) [1 more La at 4.21 Å]", "N": "4 La (1 at 2.27, 1 at 2.34 and 2 at 2.48 Å)", "S": "6 La (4 at 2.92 and 2 at 3.00 Å) [SLa₆ octahedron, angles 82 to 98°]"}, "lowest_mixture_of_other_formulas": [{"formula": "La2SbN", "space_group": "P4/nmm", "share_of_atoms": 0.593, "formation_energy_eV_per_atom": -1.608, "structure_is_by_analogy": true}, {"formula": "LaSbS", "space_group": "P4/nmm", "share_of_atoms": 0.222, "formation_energy_eV_per_atom": -1.847, "structure_is_by_analogy": true}, {"formula": "La2N2S", "space_group": "C2/c", "share_of_atoms": 0.185, "formation_energy_eV_per_atom": -1.847, "structure_is_from": "Alexandria"}], "energy_above_that_mixture_meV_per_atom": 26}, "notes_on_the_results": {"notes": ["The states at the Fermi level are averaged over about 0.1 eV. Its bands overlap so little that this average may be what gives it most of them, so they and the Sommerfeld coefficient are only rough.", "Through its 3 N and 1 S, La1 shares edges with 4 La, and corners with 6 La (La–N/S–La 97 to 180°). Through its 1 N and 2 S, La2 shares edges with 3 La, and corners with 7 La (La–N/S–La 97 to 180°). That count leaves out Sb.", "The formation energy is relative to double hcp La, rhombohedral Sb, N₂ molecules and orthorhombic S₈.", "The relaxed crystal is itself among the listed phases, one from Alexandria.", "No lower state came from starting with parallel spins.", "It has no gap, as the valence and conduction bands overlap, by at least 0.16 eV.", "With spin–orbit coupling it has no gap, as the valence and conduction bands overlap by at least 0.16 eV. Without it there is none, as they overlap by at least 0.16 eV. The two overlaps come from different k-points, so a change in them needn't all be the coupling's.", "Its bands, in r²SCAN+rVV10, touch or overlap only slightly, and that functional can close a real gap."], "on_the_method": {"known_error": "On compounds with a large volume per atom in our tests, it missed measured formation enthalpies by 0.06 eV per atom and volumes by 1.7% on average. Its competing phases and elements may have used any of our builds. Put on one zero, their energies agreed within 0.13 meV per atom in nine of ten, but about one magnetic run in fifty ended in another state."}}, "run_times": {"relaxation_and_ground_state": ["The learned potential PET-MAD, first guess at the structure, which DFT may not use (9 atoms): 12 s on 4 vCPUs (AMD EPYC).", "r²SCAN+rVV10 single point, 2 runs (9 atoms): 16 s (144 k-points, light settings) and 19 s (48 k-points, spin-polarised) on 4 vCPUs (AMD EPYC).", "r²SCAN+rVV10 single point, 3 runs (9 atoms): from 8 s (144 k-points, spin-polarised, light settings) to 16 s (432 k-points) on 16 vCPUs (AMD EPYC), summing to 36 s.", "r²SCAN+rVV10 relaxation (9 atoms, 200 k-points, 7 steps): 17 s on 16 vCPUs (AMD EPYC).", "r²SCAN+rVV10 single point with band energies, 2 runs (9 atoms, 200 k-points): 9 s (bands at 16 k-points) and 13 s (bands at 239 k-points) on 16 vCPUs (AMD EPYC).", "r²SCAN+rVV10 single point with density of states (9 atoms, 108 k-points, 864-point k-mesh for the density of states): 14 s on 16 vCPUs (AMD EPYC).", "r²SCAN+rVV10+SOC single point with density of states (9 atoms, 108 k-points, 864-point k-mesh for the density of states): 37 s on 16 vCPUs (AMD EPYC).", "r²SCAN+rVV10+SOC single point with band energies (9 atoms, 108 k-points, bands at 9 k-points): 17 s on 16 vCPUs (AMD EPYC).", "Together these used 41 vCPU-minutes."]}}